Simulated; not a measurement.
{"reaction": "Sn(Me-amd)2 + H2O → Sn(OH)(Me-amd) + HMe-amd", "what": "Exchange of Me-amd in bis(N,N'-dimethylacetamidinato)tin with H2O, in the gas", "ligands": {"Me-amd": "N,N'-dimethylacetamidinato", "OH": "hydroxo"}, "about": "Each species is calculated as one uncharged molecule in vacuum, in its lowest form found, whatever its form in a real solid, liquid or vapour. Molecules are chosen to fill series, and some have never been made.", "series": ["Exchange of Me-amd in M(Me-amd)2 with H2O, in the gas", "Exchange of X in SnX2 with H2O, in the gas"], "method": {"program": "The DFT code, in Gaussian basis sets, with all electrons and scalar relativity (X2C).", "structures": "Shapes, conformers and spins were searched with the learned potential OrbMol-v2. The lowest few of each spin were then relaxed in PBE0-D3(BJ), which also gave the harmonic vibrations. That used x2c-TZVPPall on C and H, and the energies' basis on other atoms.", "energies": "Single points on those structures, each with a search for lower electronic states, in x2c-TZVPPall (quadruple zeta from K on) with added diffuse functions, and with no counterpoise correction. Open shells are unrestricted, and so is a singlet where that lowers it. Each species has the spin that is lowest in ωB97M-V, which is the main method. ωB97M(2) is a double hybrid.", "CCSD(T)": "On restricted Hartree–Fock orbitals, in x2c-TZVPPall, plus MP2's change on going to x2c-QZVPPall with added diffuse functions. Hf to Hg instead have cc-pwCVTZ-PP and cc-pwCVQZ-PP, with core potentials. The valence is correlated, with any shells just under it, and the rest is frozen. It isn't extrapolated to a complete basis.", "thermal_terms": "An ideal gas at 1 bar, of rigid rotors with PBE0-D3(BJ)'s unscaled harmonic vibrations. The entropy of modes under about 100 cm⁻¹ is damped by Grimme's formula. Only one conformer counts, so entropies and free energies of floppy molecules are rough. All the methods share these terms, and the spin–orbit shift.", "charges_and_bond_orders": "Intrinsic charges and spin populations come from the DFT code's own form of intrinsic atomic orbitals, and bond orders are Wiberg–Mayer indices in similar orbitals.", "spin_orbit_coupling": "Its shift is that of self-consistent two-component PBE0, in a triple-zeta basis with spin–orbit core potentials on heavy atoms. A light degenerate radical has its first-order lowering instead, and a free F, Cl or Br atom has its hydride's shift plus that lowering (an atom's from the DFT code's built-in PBE atom)."}, "check_against_measurements": "This reaction counts as unchecked, as the check had too few cases like it. On 30 measured exchange enthalpies (nearly all the mean, per ligand, of replacing all of a centre's halides, methyls or hydrides with HF or water), ωB97M-V is off by a mean of 5 kJ/mol (11%), and passes the marks that were set beforehand.", "check_of_the_search": "Of 139 random reactions that were searched again, with 2.5 times the effort and other random starts, 0 of 263 species and 2 of 32 saddles came out over 4 kJ/mol lower. The largest fall in a barrier was 41 kJ/mol (13%). The reaction enthalpies moved by a mean of 0.1 kJ/mol (0.04%). That leaves out 1 whose repeat hadn't ended.", "products_less_reactants": {"enthalpy_at_298_K_kJ_per_mol": {"ωB97M-V": 9.1, "PBE0-D3(BJ)": 12.8, "r²SCAN-D4": 9.9, "ωB97M(2)": 12.1, "CCSD(T)": 16.4}, "agreement": "The 5 values agree on its sign. They span 7 kJ/mol, or 79% of ωB97M-V's.", "its_parts_kJ_per_mol": {"ωB97M-V electronic energy": 6.5, "spin–orbit shift": 0.0, "PBE0-D3(BJ) zero-point energy": 8.2, "heating to 298 K": -5.4}, "PBE0-D3(BJ)_entropy_at_298_K_J_per_mol_K": 32, "ωB97M-V_Gibbs_energy_at_1_bar_kJ_per_mol": {"298 K": 0, "500 K": -10, "700 K": -20}, "D3(BJ)_dispersion's_part_of_PBE0's_value_kJ_per_mol": 13.2}, "barrier": {"path": "One step, in the reactant's spin, in which one molecule of the co-reactant binds to the centre, and passes a hydrogen to the leaving ligand's donor atom. No other mechanism was searched, and one may be faster. Any complex of the two reactants isn't calculated here. Where a Lewis acid meets a base such as NH3 or H2O, the barrier from their complex can be higher by 100 kJ/mol or more.", "search": "It's the lowest found in 24 tries with the learned potential OrbMol-v2, refined in PBE0-D3(BJ). Only the potential's own saddle, which lies close by, was followed downhill to both sides.", "check_against_measurements": "This kind of step is unchecked, as the check had no such case. A check on 9 measured activation energies (of β-hydride elimination from alkyls of B, Al and Ga, and of the decay of SiH4, Si2H6 and GeH4) missed its marks, as only 5 gave a saddle in PBE0. With ωB97M-V added for such saddles, 9 of the same cases give one, and ωB97M-V is off by a mean of 10 kJ/mol (6.3%), and most on Si2H6, whose saddle lies under its products. Its changes between like molecules are 83% off, and too few are clear for a verdict.", "notes": ["The saddle lies below the separate reactants, which first bind to each other.", "In enthalpy the saddle lies below the separate products, so parting those takes more than this barrier."], "from_the_separate_reactants_to_the_saddle_without_tunnelling": {"enthalpy_at_298_K_kJ_per_mol": {"ωB97M-V": -20.8, "PBE0-D3(BJ)": -26.9, "r²SCAN-D4": -32.9, "ωB97M(2)": -18.6, "CCSD(T)": -17.7}, "agreement": "The 5 values agree on its sign. They span 15 kJ/mol, or 73% of ωB97M-V's.", "its_parts_kJ_per_mol": {"ωB97M-V electronic energy": -16.5, "spin–orbit shift": 0.1, "PBE0-D3(BJ) zero-point energy": 2.9, "heating to 298 K": -7.2}, "PBE0-D3(BJ)_entropy_at_298_K_J_per_mol_K": -167, "ωB97M-V_Gibbs_energy_at_1_bar_kJ_per_mol": {"298 K": 29, "500 K": 62, "700 K": 95}, "D3(BJ)_dispersion's_part_of_PBE0's_value_kJ_per_mol": -8.3}, "saddle_in_PBE0-D3(BJ)": {"imaginary_wavenumber_cm⁻¹": 465, "breaking": [{"bond": "O–H", "length_Å": 1.14, "order": 0.48}, {"bond": "Sn–N", "length_Å": 3.184, "order": 0.02}], "forming": [{"bond": "N–H", "length_Å": 1.348, "order": 0.38}, {"bond": "Sn–O", "length_Å": 2.362, "order": 0.32}], "moving_hydrogen's_intrinsic_charge_e": 0.33, "centre's_intrinsic_charge_e": 0.75, "atoms_Å": "Sn 0.000 0.000 0.000; C -1.272 3.363 0.786; N -0.314 2.309 0.622; C 0.960 2.522 0.403; C 1.622 3.862 0.382; N 1.649 1.406 0.187; C 3.064 1.369 -0.035; H -1.270 4.090 -0.037; H -2.271 2.927 0.822; H -1.132 3.921 1.721; H 2.095 4.035 -0.587; H 0.919 4.667 0.580; H 2.415 3.897 1.133; H 3.370 1.897 -0.947; H 3.365 0.327 -0.132; H 3.627 1.800 0.802; C 0.296 -4.157 1.839; N 0.350 -2.745 1.575; C -0.024 -1.854 2.458; C -0.463 -2.256 3.838; N 0.006 -0.563 2.129; C -0.151 0.430 3.168; H -0.725 -4.523 2.003; H 0.903 -4.460 2.701; H 0.687 -4.686 0.970; H -0.799 -3.289 3.861; H 0.372 -2.161 4.537; H -1.266 -1.616 4.200; H 0.150 1.397 2.773; H 0.473 0.214 4.041; H -1.188 0.531 3.511; O 1.738 -1.595 -0.120; H 1.139 -2.238 0.607; H 1.699 -2.018 -0.980"}}, "rates": {"method": "Transition-state theory for this one path, with no tunnelling or recrossing, for a free precursor molecule in 100 Pa of the co-reactant. It's capped where the step or its reverse would outrun the collisions of hard spheres 5 Å across. Where the two bind by over about 90 kJ/mol, most of the precursor can be held as their complex, and reacts more slowly than this. It's the forward rate alone, in the high-pressure limit, so a small molecule at a reactor's pressure can be far slower, and a surface far faster. The rates aren't checked against measurements, and an error of 10 kJ/mol changes one 8-fold at 300 °C. The methods share their entropies, whose error can be tenfold too, and isn't in the spread.", "200 °C": {"log10_of_the_rate_per_s": {"ωB97M-V": 3.6, "PBE0-D3(BJ)": 4.3, "r²SCAN-D4": 5.0, "ωB97M(2)": 3.4, "CCSD(T)": 3.3}, "spread_across_methods_in_powers_of_ten": 1.7, "in_ωB97M-V": {"set_by": "the saddle", "ΔH_kJ_per_mol": -21, "log10_of_the_prefactor_of_exp(−ΔH/RT)_per_s": 1.3}}, "300 °C": {"log10_of_the_rate_per_s": {"ωB97M-V": 3.3, "PBE0-D3(BJ)": 3.9, "r²SCAN-D4": 4.4, "ωB97M(2)": 3.1, "CCSD(T)": 3.0}, "spread_across_methods_in_powers_of_ten": 1.4, "in_ωB97M-V": {"set_by": "the saddle", "ΔH_kJ_per_mol": -21, "log10_of_the_prefactor_of_exp(−ΔH/RT)_per_s": 1.4}}, "400 °C": {"log10_of_the_rate_per_s": {"ωB97M-V": 3.1, "PBE0-D3(BJ)": 3.6, "r²SCAN-D4": 4.1, "ωB97M(2)": 3.0, "CCSD(T)": 2.9}, "spread_across_methods_in_powers_of_ten": 1.2, "in_ωB97M-V": {"set_by": "the saddle", "ΔH_kJ_per_mol": -20, "log10_of_the_prefactor_of_exp(−ΔH/RT)_per_s": 1.6}}}, "species": [{"species": "Sn(Me-amd)2", "name": "bis(N,N'-dimethylacetamidinato)tin", "formula": "C8H18N4Sn", "spin": "singlet", "spins_tried": ["singlet", "triplet"], "starts_relaxed": {"by the learned potential": 38, "by DFT, until clearly higher": 3}, "in_PBE0-D3(BJ)": {"bonds_to_the_centre": [{"ligand": "Me-amd", "count": 2, "binds": "by 2 of its 2 possible donor atoms", "distances_Å": {"Sn–N": [2.189, 2.359]}, "sum_of_those_bonds'_orders": 0.95, "ligand's_intrinsic_charge_e": -0.35}], "angles_degrees": {"N–Sn–N": [58, 86, 96, 126]}, "centre's_charge_e": {"intrinsic": 0.7, "Bader": 1.22}, "dipole_moment_D": 2.55, "highest_filled_level_eV": -5.51, "orbital_gap_eV": 5.2, "zero_point_energy_kJ_per_mol": 685.3, "entropy_at_298_K_J_per_mol_K": 586, "strongest_harmonic_infrared_bands_[cm⁻¹,km/mol]": [[1264, 201], [1436, 167], [1623, 516], [2982, 302], [2990, 193]], "atoms_Å": "Sn 0.000 0.000 0.000; C -2.396 -1.891 -1.456; N -1.778 -0.650 -1.100; C -2.225 0.549 -1.449; C -3.378 0.765 -2.378; N -1.543 1.533 -0.913; C -1.774 2.901 -1.269; H -3.440 -1.954 -1.125; H -2.372 -2.094 -2.534; H -1.858 -2.700 -0.960; H -4.120 1.418 -1.913; H -3.034 1.268 -3.284; H -3.858 -0.168 -2.660; H -1.083 3.537 -0.714; H -1.614 3.107 -2.336; H -2.790 3.236 -1.021; C -0.233 -3.138 1.811; N -0.491 -1.762 1.499; C -0.975 -0.906 2.365; C -1.432 -1.244 3.749; N -1.026 0.336 1.901; C -1.592 1.435 2.621; H 0.419 -3.275 2.683; H -1.153 -3.711 1.989; H 0.271 -3.603 0.963; H -0.866 -0.669 4.485; H -1.320 -2.303 3.967; H -2.483 -0.972 3.870; H -2.641 1.264 2.895; H -1.044 1.676 3.542; H -1.570 2.320 1.985"}}, {"species": "H2O", "name": "water", "formula": "H2O", "smiles": "O", "spin": "singlet"}, {"species": "Sn(OH)(Me-amd)", "name": "(N,N'-dimethylacetamidinato)(hydroxo)tin", "formula": "C4H10N2OSn", "spin": "singlet", "spins_tried": ["singlet", "triplet"], "starts_relaxed": {"by the learned potential": 38, "by DFT, until clearly higher": 5}, "in_PBE0-D3(BJ)": {"bonds_to_the_centre": [{"ligand": "OH", "count": 1, "distances_Å": {"Sn–O": 1.997}, "bond_order": 0.8, "relaxed_force_constant_N_per_m": 272, "ligand's_intrinsic_charge_e": -0.52}, {"ligand": "Me-amd", "count": 1, "binds": "by 2 of its 2 possible donor atoms", "distances_Å": {"Sn–N": [2.239, 2.242]}, "sum_of_those_bonds'_orders": 1.02, "ligand's_intrinsic_charge_e": -0.31}], "angles_degrees": {"N–Sn–N": [59], "N–Sn–O": [96]}, "centre's_charge_e": {"intrinsic": 0.83, "Bader": 1.26}, "dipole_moment_D": 4.73, "highest_filled_level_eV": -6.21, "orbital_gap_eV": 5.61, "zero_point_energy_kJ_per_mol": 377.5, "entropy_at_298_K_J_per_mol_K": 447, "strongest_harmonic_infrared_bands_[cm⁻¹,km/mol]": [[328, 105], [570, 102], [1437, 118], [1600, 346], [2998, 198]], "atoms_Å": "Sn 0.000 0.000 0.000; O -0.358 -1.896 0.514; H -0.950 -2.346 -0.092; C 0.578 -0.559 -3.381; N -0.213 -0.295 -2.212; C -1.455 0.154 -2.241; C -2.227 0.437 -3.488; N -1.956 0.349 -1.033; C -3.259 0.904 -0.806; H 0.756 0.333 -3.992; H 1.552 -0.936 -3.068; H 0.131 -1.326 -4.023; H -2.512 1.491 -3.518; H -1.657 0.201 -4.383; H -3.151 -0.144 -3.495; H -4.051 0.307 -1.274; H -3.459 0.918 0.265; H -3.359 1.934 -1.172"}}, {"species": "HMe-amd", "name": "N,N'-dimethylacetamidine", "formula": "C4H10N2", "smiles": "CN=C(C)NC", "spin": "singlet"}], "run_times": ["search over shapes, conformers and spins, with the learned potential OrbMol-v2, 4 runs (3 to 31 atoms): 13 to 240 s each on 4 vCPUs (AMD EPYC).", "PBE0-D3(BJ) relaxations and vibrations, in the DFT code (31 atoms): 579 s on 16 vCPUs (AMD EPYC).", "single points in four functionals, with PBE0's charges and bond orders, in the DFT code, 2 runs (31 to 34 atoms): 197 to 214 s each on 16 vCPUs (AMD EPYC).", "PBE0-D3(BJ) relaxations and vibrations, in the DFT code, 2 runs (3 to 16 atoms): 7 to 44 s each on 4 vCPUs (AMD EPYC).", "single points in four functionals, with PBE0's charges and bond orders, in the DFT code, 2 runs (3 to 16 atoms): 13 to 51 s each on 4 vCPUs (AMD EPYC).", "PBE0-D3(BJ) relaxations and vibrations, in the DFT code (18 atoms): 445 s on 8 vCPUs (AMD EPYC).", "single points in four functionals, with PBE0's charges and bond orders, in the DFT code (18 atoms): 149 s on 8 vCPUs (AMD EPYC).", "PBE0 single points without and with spin–orbit coupling, in the DFT code, 2 runs (31 to 34 atoms): 33 to 34 s each on 16 vCPUs (AMD EPYC, Intel Xeon).", "CCSD(T) in a triple-zeta basis, and MP2 in a quadruple-zeta one, in the DFT code, 2 runs (31 to 34 atoms): 64 to 86 s each on one H200.", "PBE0 single points without and with spin–orbit coupling, in the DFT code, 2 runs (3 to 16 atoms): 3 to 6 s each on 4 vCPUs (AMD EPYC).", "CCSD(T) in a triple-zeta basis, and MP2 in a quadruple-zeta one, in the DFT code (3 atoms): 3 s on 4 vCPUs (AMD EPYC).", "PBE0 single points without and with spin–orbit coupling, in the DFT code (18 atoms): 15 s on 8 vCPUs (AMD EPYC).", "CCSD(T) in a triple-zeta basis, and MP2 in a quadruple-zeta one, in the DFT code, 2 runs (16 to 18 atoms): 42 to 380 s each on 16 vCPUs (AMD EPYC).", "search for the saddle point, with the learned potential OrbMol-v2 (34 atoms): 1,076 s on 4 vCPUs (AMD EPYC).", "PBE0-D3(BJ) saddle search and vibrations, in the DFT code (34 atoms): 335 s on 16 vCPUs (AMD EPYC)."]}